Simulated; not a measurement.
{"formula": "NiAu14In", "space_group": "Amm2", "property": "relaxed structure and formation energy", "method": {"name": "r²SCAN", "program": "dft", "known_error": "On alloys and other crystals with few anions or none in our tests, it missed measured formation enthalpies by 0.05 eV per atom and volumes by 1.5% on average. Its competing phases and elements may have used any of our builds. Put on one zero, their energies agreed within 0.13 meV per atom in nine of ten, but about one magnetic run in fifty ended in another state."}, "notes": ["A learned potential took the relaxation's first steps, and DFT finished it. No distortion of lower symmetry was looked for, except any that an order of spins or orbitals brings, so the crystal may be unstable against one.", "The values with spin–orbit coupling rest on a further run, with no atom moved. All the others leave it out.", "The hull is built from a list of measured and predicted phases of these elements, in the same method. Most of those were relaxed by a learned potential and then loosely by DFT, which in a few left the potential's cell as it was.", "In our tests the cohesive energies of 22 transition metals missed by 0.4 eV per atom on average, and a compound carries its elements' errors in proportion.", "The states at the Fermi level are averaged over about 0.1 eV.", "A label such as Au1 counts that element's sites, in the structure's order.", "The formation energy is relative to ferromagnetic fcc Ni, fcc Au and tetragonal In.", "Our list of phases has no other structure of this formula, so none was compared."], "values": {"formation_energy_eV_per_atom": -0.007, "energy_above_hull_meV_per_atom": 29, "cohesive_energy_eV_per_atom": 3.44, "band_gap_eV": 0.0, "states_at_fermi_level_per_eV_per_atom": 0.33, "unenhanced_sommerfeld_coefficient_mJ_per_K2_per_mol_of_atoms": 0.77, "density_g_per_cm3": 17.57, "volume_Å3_per_atom": 17.32, "magnetic_order": "none", "formation_energy_with_spin_orbit_eV_per_atom": -0.01, "band_gap_with_spin_orbit_eV": 0.0, "states_at_fermi_level_with_spin_orbit_per_eV_per_atom": 0.33, "dimensions_of_bonding": 3, "is_polar": true, "nearest_neighbours_Å": {"Au–Au": 2.84, "Ni–Au": 2.84, "Au–In": 2.86}, "neighbours": {"Ni": "10 Au at 2.84 to 2.90 Å and 2 In at 2.87 Å [anticuboctahedron]", "Au1, Au2 and Au6": "12 Au at 2.86 to 2.99 Å [anticuboctahedron]", "Au3": "11 Au at 2.86 to 2.98 Å and 1 Ni at 2.88 Å [cuboctahedron]", "Au4": "11 Au (2 at 2.88, 7 at 2.90 and 2 at 2.92 Å) and 1 In at 2.96 Å [cuboctahedron]", "Au5": "8 Au at 2.85 to 2.92 Å, 2 In at 2.87 and 2.92 Å and 2 Ni at 2.89 and 2.90 Å [anticuboctahedron]", "Au7": "1 Ni at 2.84 Å, 10 Au at 2.84 to 2.99 Å and 1 In at 2.86 Å [cuboctahedron]", "In": "10 Au at 2.86 to 2.96 Å and 2 Ni at 2.87 Å [anticuboctahedron]"}, "lowest_mixture_of_other_formulas": [{"formula": "Au", "share_of_atoms": 0.562}, {"formula": "Au5In", "space_group": "R32", "share_of_atoms": 0.375, "formation_energy_eV_per_atom": -0.095, "structure_is_from": "Alexandria"}, {"formula": "Ni", "share_of_atoms": 0.062}], "energy_above_that_mixture_meV_per_atom": 29}, "structure": {"cell": {"a": 9.579, "b": 5.749, "c": 10.063}, "sites": [["Ni", "2a", 0, 0, 0], ["Au", "2b", 0.5, 0, 0.1624], ["Au", "2b", 0.5, 0, 0.6632], ["Au", "4c", 0.2442, 0, 0.8323], ["Au", "4c", 0.253, 0, 0.3297], ["Au", "4d", 0, 0.2479, 0.2499], ["Au", "4e", 0.5, 0.2491, 0.9144], ["Au", "8f", 0.2426, 0.2466, 0.0788], ["In", "2a", 0, 0, 0.4978]], "relaxed_in": "r²SCAN", "before_relaxation": {"source": "a calculated one from the Alexandria database", "space_group": "Amm2", "cell": {"a": 9.524, "b": 5.927, "c": 10.195}, "sites": [["Ni", "2a", 0, 0, 0], ["Au", "2b", 0.5, 0, 0.161], ["Au", "2b", 0.5, 0, 0.6617], ["Au", "4c", 0.244, 0, 0.8321], ["Au", "4c", 0.253, 0, 0.33], ["Au", "4d", 0, 0.2471, 0.2504], ["Au", "4e", 0.5, 0.2486, 0.9129], ["Au", "8f", 0.2431, 0.2454, 0.0786], ["In", "2a", 0, 0, 0.4992]]}}, "notes_on_the_results": {"notes": ["The relaxed crystal is itself among the listed phases, one from Alexandria.", "No lower state came from starting with parallel or opposed spins. The first, coarse run had moments, which died in the relaxation."]}, "run_times": {"relaxation_and_ground_state": ["The learned potential PET-OMat, first guess at the structure, which DFT may not use (16 atoms): 8 s on 4 vCPUs (AMD EPYC).", "r²SCAN single point, 5 runs (16 atoms): from 16 s (120 k-points, light settings) to 2.0 min (144 k-points, light settings) on 4 vCPUs, summing to 6.5 min.", "r²SCAN single point, 9 runs: from 15 s (16 atoms, 120 k-points, spin-polarised, light settings) to 2.4 min (32 atoms, 64 k-points, spin-polarised, light settings) on 16 vCPUs, summing to 9.8 min.", "r²SCAN relaxation, 3 runs (16 atoms): from 58 s (128 k-points, spin-polarised, 4 steps) to 1.9 min (128 k-points, spin-polarised, 5 steps) on 16 vCPUs (Intel Xeon), summing to 4.2 min.", "r²SCAN single point with band energies (16 atoms, 180 k-points, bands at 148 k-points): 60 s on 16 vCPUs (Intel Xeon).", "r²SCAN single point with density of states (16 atoms, 75 k-points, 600-point k-mesh for the density of states): 31 s on 16 vCPUs (AMD EPYC).", "r²SCAN+SOC single point with density of states (16 atoms, 75 k-points, 600-point k-mesh for the density of states): 3.1 min on 16 vCPUs (Intel Xeon).", "Together these used 5.4 vCPU-hours."]}}